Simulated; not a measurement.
{"formula": "CoGaAlO4", "space_group": "P4_1", "property": "electric field gradients and quadrupole couplings", "method": {"name": "r²SCAN+U (U = 2.3 eV on Co)", "program": "dft", "known_error": "In our tests on 74 crystals, none a known magnet or with a U, 83 quadrupole couplings lay typically 10% from the measured ones, but small ones can be far off, and in four salts with nearly degenerate d orbitals Fe's Mössbauer splittings were mostly 1.6 to 3 times too large."}, "notes": ["The gradients are for atoms at rest. Vzz is the tensor's principal value of largest size. A coupling is the size of eQVzz/h, for the isotope's tabulated quadrupole moment Q (Stone, IAEA, INDC(NDS)-0833, 2021). A site's number counts its element's sites in the structure's order.", "The gradients are those of the magnetic state, whose order, uneven filling of the orbitals or slight distortion can give a site a gradient or an asymmetry that the structure's symmetry forbids. Where it makes a site's atoms differ, the largest is given. An NQR line leaves out the hyperfine field of that order, which would split it.", "The remaining notes are on the crystal's structure and ground state.", "In our tests on oxides, the gap in r²SCAN with a U missed measured ones by 0.5 eV on average, and was about as often too wide as too narrow.", "r²SCAN+U can choose the wrong magnetic order, or give one to a crystal that really has none.", "With a U, an order of the d orbitals can distort a crystal far more than it really does."], "caution": "Some of these results are doubtful; see the notes after them.", "structure": {"cell": {"a": 5.818, "c": 8.104}, "sites": [["Co", "4a", 0.0002, 0.245, 0], ["Ga", "4a", 0.2566, 0.7427, 0.1243], ["Al", "4a", 0.2481, 0.4994, 0.7489], ["O", "4a", 0.0152, 0.7271, 0.7549], ["O", "4a", 0.0178, 0.268, 0.7424], ["O", "4a", 0.2674, 0.4845, 0.9842], ["O", "4a", 0.2697, 0.5138, 0.5149]], "relaxed_in": "r²SCAN+U (U = 2.3 eV on Co)", "starting_structure": "a calculated one from the Open Quantum Materials Database"}, "values": {"sites": {"Co": {"Vzz_1e21_V_per_m2": 10.6, "asymmetry": 0.75, "isotope": "59Co", "quadrupole_coupling_size_MHz": 108, "highest_NQR_line_MHz": 21.7}, "Ga": {"Vzz_1e21_V_per_m2": 1.89, "asymmetry": 0.96, "isotope": "69Ga", "quadrupole_coupling_size_MHz": 7.83, "highest_NQR_line_MHz": 4.48}, "Al": {"Vzz_1e21_V_per_m2": 0.51, "asymmetry": 0.44, "Vzz_axis": "at 41° to its shortest bond (to O)", "isotope": "27Al", "quadrupole_coupling_size_MHz": 1.81, "highest_NQR_line_MHz": 0.525}, "O1": {"Vzz_1e21_V_per_m2": 6.88, "asymmetry": 0.12, "isotope": "17O", "quadrupole_coupling_size_MHz": 4.26, "highest_NQR_line_MHz": 1.27}, "O2": {"Vzz_1e21_V_per_m2": 6.64, "asymmetry": 0.15, "isotope": "17O", "quadrupole_coupling_size_MHz": 4.11, "highest_NQR_line_MHz": 1.23}, "O3": {"Vzz_1e21_V_per_m2": 6.16, "asymmetry": 0.31, "isotope": "17O", "quadrupole_coupling_size_MHz": 3.81, "highest_NQR_line_MHz": 1.12}, "O4": {"Vzz_1e21_V_per_m2": 6.43, "asymmetry": 0.26, "isotope": "17O", "quadrupole_coupling_size_MHz": 3.98, "highest_NQR_line_MHz": 1.18}}}, "ground_state": {"method": "r²SCAN+U", "program": "dft", "energy_above_hull_meV_per_atom": 6, "magnetic_order": "antiferromagnetic"}, "notes_on_the_results": {"notes": ["By Löwdin's projections, Al's p orbital along the axis of Vzz holds 0.45 electrons, and the two across it 0.43 each on average. These counts move charge from anions to cations, so they compare only between sites with like neighbours, and to about 0.03 electron. In our tests an imbalance of under 0.2 electron followed the gradient poorly.", "Where the asymmetry is near 1, Vzz's sign and axis say little.", "The remaining notes are on the crystal's structure and ground state.", "The crystal's structure is within 0.1 Å of space group P4_122.", "The crystal's relaxation began in space group P4_122 with 28 atoms in the primitive cell, and didn't keep that symmetry.", "The electrons with a U may settle in several states, and this is the lowest that a search found in this cell."]}, "run_times": {"this_property": ["r²SCAN+U single point with electric field gradients (56 atoms, 96 k-points, spin-polarised): 1.8 min on 16 vCPUs (AMD EPYC).", "r²SCAN+U single point (56 atoms, 96 k-points, spin-polarised): 2.2 min on 16 vCPUs (AMD EPYC).", "Together these used 64 vCPU-minutes."]}}